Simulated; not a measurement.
{"step": "SiCl2N(CH3)2* → SiClN(CH3)2* + Cl*", "face": "hexagonal MoSi₂(10-11)", "about": "Part of a network of reactions for the thermal atomic layer deposition of MoSi2 on itself. The slab was cut from the crystal at rev-vdW-DF2's lattice (a = 4.612, c = 6.600 Å), and is 6.8 Å thick, with its lowest 45% of atoms held and Si outermost. In rev-vdW-DF2 it had the lowest surface energy, by only 0.7%, of 24 endings of 6 low-index faces that aren't polar, each in its smallest cell, at chemical potentials midway between those of the film's equilibria with its two neighbouring solids. In rev-vdW-DF2's tests of this slab with Cl, CO and an adatom, a finer k-mesh than the energies' moved an energy of adsorption by up to 0.02 eV (1.5%), a wider cell (where the site was the same) by 0.02 eV (1.3%), and more held layers by 0.03 eV (2.0%), where the percentages are of those energies' mean size. The solid MoSi2 of a cycle's reactions is the usual form, against which this one's static energy is +0.028 eV an atom in rev-vdW-DF2. The film is taken to be this form of the crystal, though it may grow in another, or be amorphous.", "method": "Plane-wave PAW DFT in our DFT code. rev-vdW-DF2 made the structures and vibrations, from starts that learned potentials proposed, and r²SCAN+rVV10, optB88-vdW and RPBE are single points on those structures. optB88-vdW is close kin to rev-vdW-DF2, so their agreement shows little, and RPBE has no dispersion, so it binds large fragments too weakly. A star marks what is adsorbed. Each fragment is alone in its cell on a clean face, where a film that grows is crowded and rough. Energies are electronic, with no zero-point energy unless they say so. The slab is Mo18Si42, with its lowest 27 atoms held, in a cell of 1.07 nm² by 25 Å, with a dipole correction. Its k-mesh is 2×2 shifted for structures and 3×3 for energies, which are extrapolated from a Gaussian smearing of 0.2 eV. Each energy had a search for lower electronic states. rev-vdW-DF2's also tested for a magnet, and the other methods have spin only where it found one. Wavenumbers are with the slab held still, so by the reduced mass the stretch of a bond to one of its atoms is too low, by up to about half where that atom is much the lighter. Reactants and products are each at their lowest found, and apart, from runs that aren't among those timed here. Atoms count as bonded within 1.22 times the sum of their covalent radii plus 0.1 Å, and hollows of different stacking aren't told apart.", "search": "The learned potential PET-MAD began 18 scans and 40 guesses with the bonds half made, and refined the lowest, which it also tried at 24 other places. Another learned potential climbed from 32 copies of the lowest tops. DFT tried 2 of the lowest paths, and a lower one may exist. Moves between sites and conformers are taken to be faster than the step. One calculator jumped between all these structures, which is the likely cause of any warning on its trajectory's energy.", "known_errors": ["Against 15 barriers of small molecules on Ru, Rh, Ir and NiAl, derived from measurements (three are those of functionals that match molecular beams, one of them RPBE), the mean absolute error was 0.41 eV (46% of the mean size) in rev-vdW-DF2, 0.50 (55%) in r²SCAN+rVV10, 0.35 (39%) in optB88-vdW and 0.16 (18%) in RPBE. On average rev-vdW-DF2 put the 7 from the gas 0.56 eV (77%) too low, the 5 splittings on the surface 0.29 eV (31%) too low and the 3 recombinations 0.28 eV (22%) too high. In rev-vdW-DF2, 29 differences between them of over 0.2 eV (0.87 on average) were 58% off, and 86% had the right sign. So rev-vdW-DF2 missed our pass mark (0.2 eV and 25%, with differences under 50% off and 85% right in sign). RPBE met it. Trends between faces are barely tested. No measured case had a halogen, a precursor or a large ligand, or was on Mo or a silicide.", "A random 162 steps were searched again on PET-MAD alone, about three times as hard and from another seed. In rev-vdW-DF2 its top was over 0.1 eV lower (about 14% of a typical barrier) in 24, and that much higher in 11. Only 10 of the lower ones were converged saddles that lead to the products, and those were at most 0.5 eV lower.", "As a test of the program alone, VASP made r²SCAN+rVV10 single points on the same structures for 1099 steps of smaller fragments without spin. Its barriers differed from our DFT code's by a mean 0.004 eV (0.6% of their mean size), and by at most 0.03."], "outcome": "The top is a saddle that was converged on DFT's forces, with a negative curvature along its mode. DFT relaxations from its two sides gave the structures before and after it. Those could stop at 0.05 eV/Å, so either may be a shelf and no true minimum.", "top_above_the_reactants_eV": {"rev-vdW-DF2": 0.34, "r²SCAN+rVV10": 0.4, "optB88-vdW": 0.35, "RPBE": 0.38, "range": "0.06 eV, 16% of their mean size (0.06 eV without RPBE)"}, "reaction_energy_eV": {"rev-vdW-DF2": -0.63, "r²SCAN+rVV10": -0.71, "optB88-vdW": -0.54, "RPBE": -0.46, "range": "0.25 eV, 43% of their mean size (0.17 eV without RPBE)", "signs": "agree"}, "rates": {"about": "By transition-state theory, at kT/h over the highest in free energy of the top and the two sides, with no tunnelling, diffusion or count of equivalent paths. Where two fragments meet, a constant is per site, and is to be multiplied by both coverages. The adsorbate's atoms vibrate harmonically on a rigid slab, with imaginary modes and those under 50 cm⁻¹ raised to that, which understates the entropy of what is loosely bound.", "°C": [200, 300, 400], "forward": {"rev-vdW-DF2_zero_point_change_to_the_top_eV": -0.03, "rev-vdW-DF2_prefactor_over_the_top_at_300_°C_per_s": "6.2e+12", "log10_rate_constant_per_s": {"rev-vdW-DF2": [9.4, 10.1, 10.5], "r²SCAN+rVV10": [8.8, 9.5, 10.0], "optB88-vdW": [9.3, 10.0, 10.4], "RPBE": [9.0, 9.7, 10.2], "range": [0.6, 0.6, 0.5], "range_without_RPBE": [0.6, 0.6, 0.5]}}, "backward": {"rev-vdW-DF2_zero_point_change_to_the_top_eV": -0.01, "rev-vdW-DF2_prefactor_over_the_top_at_300_°C_per_s": "8.8e+12", "log10_rate_constant_per_s": {"rev-vdW-DF2": [2.8, 4.6, 5.8], "r²SCAN+rVV10": [1.2, 3.3, 4.8], "optB88-vdW": [3.6, 5.3, 6.4], "RPBE": [4.1, 5.7, 6.8], "range": [2.9, 2.4, 2.0], "range_without_RPBE": [2.4, 2.0, 1.6]}}}, "in_rev-vdW-DF2": {"apart": {"SiCl2N(CH3)2*": "N to 1 Si; Si to 1 Mo and 1 Si", "SiClN(CH3)2*": "N to 1 Si; Si to 2 Mo and 3 Si", "Cl*": "Cl to 1 Mo and 1 Si"}, "along_the_path": {"before": {"eV_against_the_top_on_the_structures_mesh": -0.34, "parting_Si10–Cl12_Å": 2.14, "bonded": "N to 1 Si; Si to 1 Mo and 1 Si"}, "top": {"eV_against_the_top_on_the_structures_mesh": 0.0, "parting_Si10–Cl12_Å": 2.69, "bonded": "N to 1 Si; Si to 1 Mo and 2 Si; Cl to 1 Si"}, "after": {"eV_against_the_top_on_the_structures_mesh": -0.57, "parting_Si10–Cl12_Å": 4.56, "bonded": "N to 1 Si; Si to 1 Mo and 2 Si; Cl to 1 Si"}}, "at_the_top": {"bonds_to_the_slab_Å": {"N5–Si(s)": [2.07], "Si10–Mo(s)": [2.4], "Si10–Si(s)": [2.73, 2.92], "Cl12–Si(s)": [2.37]}, "own_bonds_Å": {"C1–N5": 1.49, "N5–C6": 1.49, "N5–Si10": 1.91, "Si10–Cl11": 2.09, "Si10–Cl12": 2.69}, "bader_charge_e": -0.69, "bader_charges_e": {"C1": 0.26, "N5": -1.45, "C6": 0.27, "Si10": 1.41, "Cl11": -0.73, "Cl12": -0.65}, "work_function_eV": {"clean": 5.07, "with_it": 4.45}, "d_band_centre_of_the_bonded_atoms_when_clean_eV": -0.1, "largest_move_of_a_slab_atom_Å": 0.25, "wavenumbers_cm-1": "117i 63 75 100 126 154 162 189 196 205 220 235 314 336 395 465 534 542 865 979 1066 1078 1136 1186 1377 1408 1412 1423 1437 1447 2928 2932 2998 3005 3015 3061", "structure_Å": "C1 0.00 0.00 2.21; H2 1.09 -0.13 2.28; H3 -0.20 0.88 1.59; H4 -0.42 0.15 3.21; N5 -0.58 -1.24 1.60; C6 -0.14 -2.34 2.50; H7 0.96 -2.35 2.56; H8 -0.49 -3.31 2.14; H9 -0.56 -2.17 3.50; Si10 -2.43 -1.15 1.16; Cl11 -3.23 -0.60 3.01; Cl12 -2.92 -3.74 1.66; Si(s) -0.22 -1.32 -0.44; Mo(s) -2.72 -0.55 -1.14; Si(s) -5.00 -1.89 -0.01; Si(s) -3.40 -4.55 -0.51"}}, "run_times": ["a search for a fragment's poses with the learned potential PET-MAD (72 atoms): 406 s on 16 vCPUs (AMD EPYC).", "a search for a step's saddles with the learned potential PET-MAD (72 atoms): 571 s on 16 vCPUs (AMD EPYC).", "rev-vdW-DF2 search for a saddle and its ends in our DFT code, with the learned potential PET-MAD choosing the steps (72 atoms): 875 s on 16 vCPUs (Intel Xeon).", "rev-vdW-DF2 relaxation of a slab in our DFT code (60 atoms): 35 s on 16 vCPUs (Intel Xeon).", "rev-vdW-DF2 single point on a slab in our DFT code, with a search for lower electronic states, 3 runs (60 to 72 atoms): 21 to 181 s each on 16 vCPUs (AMD EPYC, Intel Xeon).", "r²SCAN+rVV10 single point on a slab in our DFT code, with a search for lower electronic states, 2 runs (60 to 72 atoms): 94 to 208 s each on 16 vCPUs (Intel Xeon).", "optB88-vdW single point on a slab in our DFT code, with a search for lower electronic states, 2 runs (60 to 72 atoms): 35 to 38 s each on 16 vCPUs (AMD EPYC, Intel Xeon).", "RPBE single point on a slab in our DFT code, with a search for lower electronic states, 2 runs (60 to 72 atoms): 33 to 42 s each on 16 vCPUs (AMD EPYC, Intel Xeon).", "searches for saddles and their ends with a learned potential, and not DFT (72 atoms): 21 s on one shared H100.", "rev-vdW-DF2 force constants of an adsorbate by finite differences in our DFT code, 2 runs (72 atoms): 380 to 492 s each on 16 vCPUs (AMD EPYC)."]}